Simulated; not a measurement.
{"formula": "SnS2", "space_group": "P-3m1", "property": "band gap's change with temperature", "method": {"name": "the non-adiabatic theory of Allen, Heine and Cardona, with r²SCAN's electrons and harmonic phonons from displaced atoms in a supercell", "program": "VASP 6.6.1, with our DFT code for the Born charges and the electronic permittivity; UPET 0.3.1 for the learned potentials; phonopy 4.13.0 to test the phonons; and our own scripts for the force constants, the longest polar waves and Fröhlich's estimate", "known_error": "In our tests on tetrahedral group IV, III–V and II–VI semiconductors, 12 slopes near 300 K were typically 12% off measurement, mostly too gentle, and 15 zero-point shifts 40% off (most against the values in Miglio et al., arXiv:2011.12765), mostly too large in size, but other crystals may err far more: in LiH the method missed nearly all of the gap's measured fall from 0 to 300 K."}, "notes": ["Any expansion would have been doubtful here, as the learned potential that gives it has no dispersion, which layers, chains and molecules need.", "The phonons were calculated in one supercell, of 108 atoms and with one wave vector for its electrons, and interpolated to a mesh of 42×42×20, with a correction for longer polar waves.", "A broadening of the levels by 20 meV leaves the polar phonons' part of the slope unsure by about 20%, and usually too steep.", "Each shift, and each change of the cell, is from the static crystal, whose atoms are at rest. A band edge's shift is positive upward in energy. The edges' wave vectors are the ground state's, and a real or warm crystal may order its valleys otherwise. Excitons, spin–orbit coupling and the phonons' anharmonicity are left out.", "The vibrations are calculated without rVV10, in the cell that was relaxed with it.", "In our tests on layered HfS₂ and MoSe₂, the gap's fall from 0 to 300 K at a fixed lattice was a fifth and a half of the measured one (PMC9502516 and PMC8978178), and the expansion made both misses larger.", "Fröhlich's binding, αħω, is what the field of the polar phonons alone would give a carrier at its band edge, and is only for comparison. Its mass is the square of the mean of √m over directions and over the edge's bands, a polar phonon's energy from the edge.", "A band edge's k is in the reciprocal vectors of the cell that is given.", "The remaining notes are on the crystal's structure and ground state.", "The gap in r²SCAN+rVV10 is typically 20 to 30% too narrow, by our tests."], "caution": "Some of these results are doubtful; see the notes after them.", "structure": {"cell": {"a": 3.661, "c": 5.965}, "sites": [["Sn", "1a", 0, 0, 0], ["S", "2d", "1/3", "2/3", 0.2455]], "relaxed_in": "r²SCAN+rVV10", "starting_structure": "a measured one from the Crystallography Open Database"}, "values": {"slope_at_300_K_meV_per_K": null, "zero_point_shift_meV": null, "shift_at_300_K_meV": null}, "measured": ["The measured band gap is 2.34 eV, an indirect gap, extrapolated to 0 K, by optical absorption, on a single crystal, taken here to be of the form with space group P-3m1 (Kudrynskyi et al., Advanced Functional Materials, 2020).", "A measured gap includes the effects of vibrations and of spin–orbit coupling, which usually narrow it, and an optical one is lower again by the exciton's binding. Where the gap is indirect, a value that isn't said to be direct or indirect may be the lowest direct gap."], "ground_state": {"method": "r²SCAN+rVV10", "program": "our DFT code", "energy_above_hull_meV_per_atom": 0, "band_gap_eV": 1.73, "band_gap_with_spin_orbit_eV": 1.73, "magnetic_order": "none"}, "notes_on_the_results": {"notes": ["No value is given.", "In r²SCAN a phonon branch is imaginary or nearly so between the wave vectors that were calculated.", "Either the crystal is close to a distortion or the interpolation fails, and harmonic averages can't be trusted.", "The run's numbers follow all the same, and may be far off.", "At a fixed lattice, zero-point motion moves the valence edge (at a point near k = (0.09, 0.09, 0)) by +87 meV and the conduction edge (at a point near k = (0, 0.47, 0.31)) by −63, and so the gap by −151.", "At 300 K these are +150, −107 and −257 meV.", "For comparison, the long-range field of polar phonons alone would bind a hole by 64 meV (α = 1.7, with ⟨√m⟩² = 1.6 electron masses), and an electron by 33 meV (α = 0.9, with ⟨√m⟩² = 0.49 electron masses).", "That is Fröhlich's αħω, with ε∞ = 6.7, ε₀ = 13.2 and a mean polar phonon of 37 meV.", "The phonons' mean energy is 26 meV.", "The atoms' root mean square displacements along one axis at 0 and 300 K are, in pm: S 5.1 and 10.9; Sn 3.9 and 10.9.", "The thermal expansion is left out, since in the learned potential PET-OMAD, which relaxes the structure in place of DFT, some modes change so steeply with strain that the approximation fails by 300 K, as it does near a soft mode or in a very anharmonic crystal.", "Taken at face value it gives a mean linear coefficient of 50.0 × 10⁻⁶/K.", "Without the expansion there are no totals.", "At a fixed lattice, the gap changes by −0.565 meV/K near 300 K.", "None of these shifts is settled.", "Halving that mesh moves the shifts at 0 and 300 K by 4 and 8 meV, and the slope by 0.01 meV/K.", "Some phonons come out imaginary or next to zero from the interpolation, and the imaginary ones are left out.", "In a first supercell, of 54 atoms, a phonon branch came out imaginary or nearly so between the calculated wave vectors, so the run was repeated in one of 108 atoms, whose result this is.", "In the first supercell the gap's shifts at a fixed lattice, at 0 and 300 K, were −152 and −287 meV, with a slope of −0.667 meV/K, and may be far off.", "In VASP's runs for the vibrations, the gap between the wave vectors of the ground state's edges is 1.77 eV before any shift.", "The modes that slide and bend the layers are therefore rough, and so is the slope, which they feed."]}, "run_times": {"this_property": ["Our DFT code, r²SCAN single point (3 atoms, 243 k-points): 5 s on 4 vCPUs (AMD EPYC).", "Our DFT code, r²SCAN DFPT permittivity and Born charges with their ground state (3 atoms, 243 k-points, further k-points of its own for the field's response): 18 s on 4 vCPUs (AMD EPYC).", "The learned potential PET-OMAD, relaxation, and quasi-harmonic phonons in supercells (3-atom unit cell): 64 s on 4 vCPUs (AMD EPYC).", "Our DFT code, r²SCAN+rVV10 single point with band energies, 3 runs (3 atoms, 196 k-points): from 5 s to 5 s (both of those: bands at 1 k-point) on 4 vCPUs (AMD EPYC), summing to 15 s."]}}